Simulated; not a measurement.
{"formula": "SrMg11", "space_group": "I4_1/amd", "property": "electric field gradients and quadrupole couplings", "method": {"name": "r²SCAN", "program": "dft", "known_error": "In our tests on 74 crystals, 83 quadrupole couplings of various elements lay typically 10% from the measured ones, and within 25% four times in five, though small ones can be far off."}, "notes": ["The gradients are for atoms at rest. Vzz is the tensor's principal value of largest size. A coupling is the size of eQVzz/h, for the isotope's tabulated quadrupole moment Q (Stone, IAEA, INDC(NDS)-0833, 2021). A site's number counts its element's sites in the structure's order."], "caution": "Some of these results are doubtful; see the notes after them.", "values": {"sites": {"Sr": {"Vzz_1e21_V_per_m2": -0.3, "asymmetry": 0.0, "isotope": "87Sr", "quadrupole_coupling_size_MHz": 2.19, "highest_NQR_line_MHz": 0.366}, "Mg1": {"Vzz_1e21_V_per_m2": 0.27, "asymmetry": 0.0, "Vzz_axis": "along c", "isotope": "25Mg", "quadrupole_coupling_size_MHz": 1.32, "highest_NQR_line_MHz": 0.397}, "Mg2": {"Vzz_1e21_V_per_m2": 0.74, "asymmetry": 0.72, "Vzz_axis": "at 76° to its shortest bond (to Mg)", "isotope": "25Mg", "quadrupole_coupling_size_MHz": 3.57, "highest_NQR_line_MHz": 0.99}, "Mg3": {"Vzz_1e21_V_per_m2": -0.47, "asymmetry": 0.46, "Vzz_axis": "at 15° to its shortest bond (to Mg)", "isotope": "25Mg", "quadrupole_coupling_size_MHz": 2.27, "highest_NQR_line_MHz": 0.656}}}, "structure": {"origin_choice": 2, "cell": {"a": 12.38, "c": 7.955}, "sites": [["Sr", "4a", 0, 0.75, 0.125], ["Mg", "4b", 0, 0.25, 0.375], ["Mg", "8d", 0, 0, 0.5], ["Mg", "32i", 0.1235, 0.045, 0.1817]], "relaxed_in": "r²SCAN", "starting_structure": "a calculated one from the Alexandria database"}, "ground_state": {"method": "r²SCAN", "program": "dft", "energy_above_hull_meV_per_atom": 11, "magnetic_order": "none"}, "notes_on_the_results": {"notes": ["At Sr, a coarser mesh of k-points may change the gradient by up to a quarter, or by 0.04 × 10²¹ V/m² where it is small."]}, "run_times": {"this_property": ["r²SCAN single point with electric field gradients, 2 runs (24 atoms): 9 s (160 k-points) and 16 s (320 k-points) on 16 vCPUs (AMD EPYC)."]}}